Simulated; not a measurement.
{"formula": "BaSn2O2(OH)2", "space_group": "P2_1/m", "property": "self-trapping of a carrier as a small polaron", "of": {"carrier": "electron"}, "method": {"name": "r²SCAN+rVV10 supercell at one k-point, searched from several distortions in PBEsol, with the carrier's self-interaction avoided by taking its energy from an orbital of the distorted, neutral cell and its forces from a run with a twentieth of it", "program": "VASP 6.6.1, with our DFT code for the permittivities", "known_error": "In 34 cases in oxides and halides, of which only three were free holes, it agreed with measurement on whether a carrier traps itself."}, "notes": ["A starting distortion around a single atom was calculated for Sn, and for no other element.", "Only a few of the crystal's bonds and sites were distorted, so a trap elsewhere isn't ruled out.", "The values leave out spin–orbit coupling.", "The remaining notes are on the crystal's structure and ground state.", "The gap in r²SCAN+rVV10 is typically 20 to 30% too narrow, by our tests."], "structure": {"cell": {"a": 7.181, "b": 5.731, "c": 7.514, "beta": 108.46}, "sites": [["Ba", "2e", 0.191, 0.25, 0.4351], ["Sn", "2e", 0.0873, 0.25, 0.8927], ["Sn", "2e", 0.6475, 0.25, 0.1425], ["O", "2e", 0.5289, 0.25, 0.3593], ["O", "2e", 0.7942, 0.25, 0.7081], ["O", "4f", 0.1466, 0.5013, 0.7247], ["H", "2e", 0.6348, 0.25, 0.4805], ["H", "2e", 0.7042, 0.25, 0.7808]], "relaxed_in": "r²SCAN+rVV10", "starting_structure": "a measured one from the Crystallography Open Database"}, "values": {"trapping_energy_eV": 0.0}, "ground_state": {"method": "r²SCAN+rVV10", "program": "our DFT code", "energy_above_hull_meV_per_atom": 30, "magnetic_order": "none"}, "notes_on_the_results": {"notes": ["The supercell has 72 atoms, and its images lie 10.3 Å apart. In that cell, at one mean-value k-point, away from Γ, VASP relaxed four starting distortions with PBEsol, in which none bound the electron, and then the likeliest of them with r²SCAN+rVV10. In r²SCAN+rVV10, at that k-point, the undistorted cell's lowest empty orbital is 52% on Sn, 40% on O and 6% on Ba, counting only what lies within spheres about the atoms, which would miss much of it if it is s-like.", "No self-trapped electron was found. From the likeliest starting structure it spread too far to count as localised in both functionals, even when the forces that it exerts on the atoms were artificially increased. So the trapping energy is given as 0. A large polaron, wider than the cell, isn't ruled out.", "The remaining notes are on the crystal's structure and ground state.", "The crystal's relaxation began in space group P2_1 with 18 atoms in the primitive cell, and ended within 0.03 Å of the higher symmetry of space group P2_1/m."]}, "run_times": {"this_property": ["Our DFT code, r²SCAN single point (18 atoms, 36 k-points): 29 s on 4 vCPUs (AMD EPYC).", "Our DFT code, r²SCAN single point (18 atoms, 150 k-points): 12 s on 16 vCPUs (AMD EPYC).", "Our DFT code, r²SCAN single point with band energies, 2 runs (18 atoms, 36 k-points): 11 s (bands at 47 k-points) and 18 s (bands at 93 k-points) on 16 vCPUs (AMD EPYC).", "Our DFT code, r²SCAN single point with band energies (18 atoms, 36 k-points, bands at 27 k-points): 45 s on 4 vCPUs (AMD EPYC).", "Our DFT code, r²SCAN DFPT Γ-point phonons, permittivity and Born charges with their ground state (18 atoms, 60 k-points, further k-points of its own for the field's response): 46 s on 16 vCPUs (AMD EPYC)."]}}